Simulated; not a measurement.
{"material": "amorphous Al₀.₆Si₀.₄O₁.₇ on SiGe", "family": "amorphous insulators on silicon, germanium and other cubic channels", "design": {"channel": "SiGe", "host": "Al", "guest": "Si", "share": 0.4, "nitrogen": 0}, "what": "one periodic stack of amorphous Al₀.₆Si₀.₄O₁.₇ and SiGe(001), with two interfaces", "formula": "Al30Ge44O101Si64", "method": "A stack is periodic, with two abrupt interfaces on SiGe(001), and has no native oxide, interlayer, hydrogen or fixed charge. The insulator has just enough extra anions to take the electrons of the faces' cut bonds. The channel is an unstrained, ordered cell of eight atoms, and not a random alloy. The insulator was melted and quenched between the faces by the learned potential PET-MAD, with every mass set to 25 u, under restraints that keep the channel whole, its back bonds free of anions, the anions apart and the film unpolarised. Then r²SCAN relaxed it for up to about eight steps at one k-point, with the channel's inner planes held, and lined up the two sides by the potentials at their atoms. The insulator's edges are medians over 6 cells of the glass alone, which PET-MAD quenched and r²SCAN relaxed. They are from PBE0 with 1/ε∞ of exact exchange, in one snapshot of PET-MAD's zero-point and 300 K vibrations. The channel's edges are HSE06's at r²SCAN's lattice, with the valence edge raised as spin–orbit coupling raises r²SCAN's. The code is our DFT code, but for the channel's lattice and spin–orbit shift and the glass's ε∞, which are VASP's.", "check_against_measurements": {"summary": "This method failed its check, against internal photoemission from one group on 12 channels and photoemission from seven groups on silicon. Between channels, a change in the insulator's conduction edge over the channel's valence edge was 0.68 eV off (root mean square), where 0.5 was allowed and predicting no change gives 0.70. A change of insulator was 0.69 eV off for electrons, against 0.64, and 0.87 for holes, against 0.92. Without silica, both were about twice as far off as predicting no change. Against internal photoemission, the conduction edges of insulators other than silica lay 0.5 eV too low on silicon, on average, and 0.5 eV too high on germanium. Barriers for holes were 0.7 eV too high on average, and Al₂O₃'s and HfO₂'s on silicon 0.9 to 2.3 eV too high. Nine of the alloy channels weren't compared, SiGe among them. The channel's gap, which the barrier for electrons subtracts, is unchecked, as are the density, the permittivity and the bonds.", "properties": {}}, "caveats": ["The potential feels no long-range field, and it sets where the ions near the interface end up, and so the interface's dipole. Melting eight pairs again in r²SCAN moved their mean barriers by up to 0.7 eV, and the standard errors leave that out.", "A stack has a gap if r²SCAN gives it over 0.3 eV at its one k-point. The others are averaged in, and the mean is unsound if they are the majority.", "By our own rule, a cell is partly crystallised if its cations' strongest Bragg peak is over half a perfect crystal's. Glassy ones have 0.15 to 0.4 of it, and some lie between.", "The hybrid's gaps of these glasses can miss those of real films by about 2 eV either way. Silica's is 9.9 eV against a measured 8.9 (Afanas'ev and Stesmans, 2000)."], "this_stack": {"electron_barrier_ev": 3.798, "hole_barrier_ev": 3.459, "r2scan_gap_at_one_k_point_ev": 0.826}, "mean_of_all_stacks": {"electron_barrier_ev": 3.029, "hole_barrier_ev": 4.23, "percent_with_a_gap": 80.0}, "partly_crystallised": false, "strongest_bragg_peak_of_the_cations": 0.231, "mean_atom_of_the_channel_faces": {"bonds_to_insulator_anions": 1.875, "bonds_to_insulator_cations": 0.0, "bonds_along_the_face": 0.0, "share_with_under_four_bonds": 0.188}, "largest_force_left_ev_angstrom": 0.053, "quench_ps": 13.8, "structure_from_learned_potential": {"lattice_angstrom": [[11.106, 0.0, 0.0], [0.0, 11.106, 0.0], [0.0, 0.0, 31.885]], "sites_fractional": [["Si", 0.9841, 0.0095, 0.4391], ["Ge", 0.2706, 0.2626, 0.4288], ["Si", 0.0489, 0.5134, 0.4418], ["Ge", 0.2275, 0.75, 0.4367], ["Si", 0.5269, 0.0074, 0.4381], ["Ge", 0.7214, 0.2362, 0.4351], ["Si", 0.5027, 0.476, 0.4449], ["Ge", 0.751, 0.6874, 0.439], ["Si", 0.1196, 0.3766, 0.3897], ["Ge", 0.388, 0.1114, 0.3915], ["Si", 0.1094, 0.8847, 0.393], ["Ge", 0.3861, 0.6231, 0.3999], ["Si", 0.6121, 0.374, 0.3911], ["Ge", 0.8705, 0.1268, 0.3924], ["Si", 0.63, 0.8593, 0.3978], ["Ge", 0.8973, 0.6032, 0.388], ["Si", 0.999, 0.2481, 0.3487], ["Ge", 0.2442, 0.9999, 0.3495], ["Si", 0.0014, 0.7523, 0.3478], ["Ge", 0.2528, 0.5039, 0.3502], ["Si", 0.4997, 0.2463, 0.3475], ["Ge", 0.7444, 0.9937, 0.3505], ["Si", 0.5042, 0.7473, 0.3517], ["Ge", 0.7432, 0.4974, 0.3485], ["Si", 0.1223, 0.125, 0.3048], ["Ge", 0.3778, 0.375, 0.3048], ["Si", 0.1223, 0.625, 0.3048], ["Ge", 0.3778, 0.875, 0.3048], ["Si", 0.6223, 0.125, 0.3048], ["Ge", 0.8778, 0.375, 0.3048], ["Si", 0.6223, 0.625, 0.3048], ["Ge", 0.8778, 0.875, 0.3048], ["Si", 0.0027, 0.0, 0.2612], ["Ge", 0.2472, 0.25, 0.2612], ["Si", 0.0027, 0.5, 0.2612], ["Ge", 0.2472, 0.75, 0.2612], ["Si", 0.5027, 0.0, 0.2612], ["Ge", 0.7472, 0.25, 0.2612], ["Si", 0.5027, 0.5, 0.2612], ["Ge", 0.7472, 0.75, 0.2612], ["Si", 0.1223, 0.375, 0.2177], ["Ge", 0.3778, 0.125, 0.2177], ["Si", 0.1223, 0.875, 0.2177], ["Ge", 0.3778, 0.625, 0.2177], ["Si", 0.6223, 0.375, 0.2177], ["Ge", 0.8778, 0.125, 0.2177], ["Si", 0.6223, 0.875, 0.2177], ["Ge", 0.8778, 0.625, 0.2177], ["Si", 0.0027, 0.25, 0.1742], ["Ge", 0.2472, 0.0, 0.1742], ["Si", 0.0027, 0.75, 0.1742], ["Ge", 0.2472, 0.5, 0.1742], ["Si", 0.5027, 0.25, 0.1742], ["Ge", 0.7472, 0.0, 0.1742], ["Si", 0.5027, 0.75, 0.1742], ["Ge", 0.7472, 0.5, 0.1742], ["Si", 0.1223, 0.125, 0.1306], ["Ge", 0.3778, 0.375, 0.1306], ["Si", 0.1223, 0.625, 0.1306], ["Ge", 0.3778, 0.875, 0.1306], ["Si", 0.6223, 0.125, 0.1306], ["Ge", 0.8778, 0.375, 0.1306], ["Si", 0.6223, 0.625, 0.1306], ["Ge", 0.8778, 0.875, 0.1306], ["Si", 0.0061, 0.9982, 0.0848], ["Ge", 0.2471, 0.2496, 0.0898], ["Si", 0.0019, 0.5037, 0.0866], ["Ge", 0.2468, 0.7535, 0.0833], ["Si", 0.5023, 0.9997, 0.0887], ["Ge", 0.7442, 0.2564, 0.0872], ["Si", 0.4983, 0.5063, 0.0875], ["Ge", 0.754, 0.7473, 0.0871], ["Si", 0.1336, 0.3816, 0.0473], ["Ge", 0.3753, 0.1244, 0.0489], ["Si", 0.1232, 0.8749, 0.0354], ["Ge", 0.3917, 0.6377, 0.0396], ["Si", 0.6127, 0.3804, 0.0452], ["Ge", 0.8918, 0.1469, 0.0458], ["Si", 0.6227, 0.8742, 0.0472], ["Ge", 0.8877, 0.6321, 0.0405], ["Si", 0.0422, 0.2461, 0.0025], ["Ge", 0.247, 0.0278, 0.9967], ["Si", 0.0339, 0.7194, 0.9912], ["Ge", 0.2532, 0.5063, 0.9998], ["Si", 0.4818, 0.256, 0.006], ["Ge", 0.7621, 0.004, 0.0134], ["Si", 0.5382, 0.7431, 0.997], ["Ge", 0.7301, 0.5216, 0.0046], ["O", 0.8533, 0.6573, 0.6865], ["O", 0.6838, 0.0336, 0.8465], ["O", 0.3842, 0.3307, 0.9781], ["O", 0.7831, 0.2237, 0.9452], ["O", 0.4042, 0.4139, 0.6131], ["Si", 0.8577, 0.3466, 0.9391], ["Si", 0.3169, 0.2031, 0.6805], ["O", 0.3869, 0.1017, 0.7059], ["O", 0.4358, 0.6815, 0.7868], ["Al", 0.3684, 0.7287, 0.6831], ["O", 0.2679, 0.2242, 0.4844], ["O", 0.3162, 0.3208, 0.8127], ["O", 0.0199, 0.9792, 0.7908], ["Si", 0.725, 0.9604, 0.8866], ["O", 0.5101, 0.2163, 0.8342], ["O", 0.7917, 0.49, 0.5428], ["Al", 0.0552, 0.0125, 0.8722], ["O", 0.3965, 0.257, 0.5508], ["Si", 0.8889, 0.1649, 0.6175], ["O", 0.7746, 0.1356, 0.5874], ["O", 0.7322, 0.8329, 0.6567], ["O", 0.0666, 0.717, 0.7771], ["O", 0.1791, 0.2067, 0.6945], ["O", 0.1191, 0.0362, 0.5409], ["O", 0.8658, 0.9153, 0.9865], ["O", 0.544, 0.2947, 0.9166], ["O", 0.6941, 0.7449, 0.7361], ["Si", 0.7931, 0.7823, 0.6993], ["Si", 0.4249, 0.2647, 0.599], ["Al", 0.9479, 0.6414, 0.8018], ["Si", 0.4955, 0.6068, 0.8249], ["O", 0.3779, 0.38, 0.4493], ["Al", 0.8793, 0.9374, 0.7675], ["O", 0.6453, 0.6569, 0.818], ["O", 0.2007, 0.4343, 0.7536], ["Al", 0.978, 0.1475, 0.7939], ["Al", 0.9521, 0.9256, 0.9415], ["O", 0.6945, 0.818, 0.8843], ["O", 0.068, 0.719, 0.6536], ["O", 0.5964, 0.9705, 0.7016], ["O", 0.512, 0.3112, 0.7592], ["O", 0.6403, 0.0184, 0.9268], ["O", 0.9805, 0.3081, 0.7304], ["O", 0.1444, 0.4543, 0.4756], ["O", 0.522, 0.4327, 0.4979], ["Al", 0.5332, 0.0628, 0.831], ["O", 0.2491, 0.5546, 0.8327], ["O", 0.9166, 0.6647, 0.858], ["O", 0.6341, 0.6398, 0.985], ["Si", 0.159, 0.7383, 0.6153], ["O", 0.0951, 0.6541, 0.4427], ["O", 0.3981, 0.5807, 0.6699], ["O", 0.66, 0.5646, 0.4624], ["Si", 0.9752, 0.6077, 0.6655], ["O", 0.3385, 0.0155, 0.9484], ["O", 0.8981, 0.2987, 0.806], ["O", 0.0921, 0.2901, 0.5342], ["Si", 0.6106, 0.9113, 0.657], ["O", 0.58, 0.0849, 0.5436], ["Al", 0.1117, 0.8545, 0.8022], ["O", 0.3285, 0.4798, 0.9128], ["O", 0.5003, 0.462, 0.8247], ["O", 0.0713, 0.8542, 0.8573], ["Al", 0.6149, 0.3882, 0.7283], ["Al", 0.3272, 0.5357, 0.5835], ["O", 0.0667, 0.1072, 0.4622], ["O", 0.8234, 0.5665, 0.7757], ["Al", 0.896, 0.4073, 0.7654], ["O", 0.8664, 0.9666, 0.8984], ["Al", 0.9006, 0.5735, 0.5133], ["Si", 0.6911, 0.6285, 0.7658], ["O", 0.0204, 0.5088, 0.5451], ["O", 0.1453, 0.1518, 0.9896], ["Si", 0.8317, 0.8647, 0.5096], ["Al", 0.6868, 0.4418, 0.5021], ["Al", 0.4701, 0.9949, 0.7323], ["O", 0.5029, 0.8052, 0.6461], ["O", 0.8457, 0.717, 0.4958], ["O", 0.0809, 0.9992, 0.9271], ["O", 0.4319, 0.6504, 0.8685], ["O", 0.4697, 0.9467, 0.4788], ["Al", 0.6354, 0.1868, 0.9359], ["Al", 0.1366, 0.2917, 0.7369], ["Si", 0.4288, 0.78, 0.6012], ["Al", 0.3946, 0.3371, 0.9196], ["O", 0.4908, 0.9981, 0.7851], ["O", 0.5758, 0.4141, 0.676], ["Al", 0.9654, 0.3011, 0.8548], ["Si", 0.1299, 0.4246, 0.5248], ["O", 0.8895, 0.9323, 0.4681], ["Si", 0.6327, 0.116, 0.5884], ["Al", 0.1804, 0.4323, 0.8097], ["O", 0.0423, 0.54, 0.703], ["Al", 0.1332, 0.582, 0.7443], ["O", 0.6192, 0.1163, 0.4489], ["O", 0.6911, 0.8774, 0.5163], ["O", 0.792, 0.4646, 0.9586], ["O", 0.8898, 0.3787, 0.8924], ["O", 0.9841, 0.054, 0.608], ["Al", 0.8546, 0.2139, 0.7168], ["Si", 0.2972, 0.5866, 0.8791], ["Al", 0.7698, 0.7421, 0.8453], ["O", 0.1293, 0.2051, 0.7856], ["Si", 0.0325, 0.9642, 0.5717], ["O", 0.8602, 0.0995, 0.7576], ["Si", 0.464, 0.3258, 0.806], ["O", 0.57, 0.1538, 0.9859], ["O", 0.1109, 0.8485, 0.5878], ["O", 0.3031, 0.2293, 0.8943], ["O", 0.1311, 0.6123, 0.9889], ["Al", 0.2145, 0.219, 0.8377], ["O", 0.4454, 0.0037, 0.8791], ["O", 0.1944, 0.6122, 0.5942], ["O", 0.9303, 0.2965, 0.6017], ["O", 0.1898, 0.667, 0.8993], ["O", 0.9343, 0.5372, 0.6244], ["O", 0.6038, 0.0037, 0.6193], ["O", 0.565, 0.2352, 0.6074], ["O", 0.9162, 0.8976, 0.5487], ["O", 0.8386, 0.8108, 0.8022], ["Si", 0.3389, 0.7656, 0.7633], ["Al", 0.3082, 0.0741, 0.8957], ["Si", 0.4397, 0.4437, 0.6657], ["O", 0.4916, 0.8226, 0.9589], ["O", 0.4366, 0.6459, 0.5833], ["O", 0.3377, 0.1881, 0.6293], ["O", 0.1175, 0.3431, 0.8516], ["O", 0.9839, 0.3234, 0.9656], ["O", 0.7431, 0.3081, 0.4831], ["Al", 0.3748, 0.3415, 0.5066], ["O", 0.3584, 0.344, 0.6887], ["O", 0.2641, 0.8501, 0.7933], ["Al", 0.5472, 0.9413, 0.5273], ["O", 0.6016, 0.532, 0.7495], ["O", 0.2026, 0.0636, 0.8552], ["Al", 0.0483, 0.723, 0.8878], ["O", 0.0251, 0.5011, 0.7919], ["O", 0.8845, 0.8762, 0.7186], ["Al", 0.9111, 0.4389, 0.5844], ["O", 0.4043, 0.8386, 0.7239], ["O", 0.9785, 0.1394, 0.8521], ["O", 0.2964, 0.785, 0.633], ["O", 0.2609, 0.6806, 0.7296], ["Al", 0.488, 0.9521, 0.9294], ["O", 0.9217, 0.4989, 0.4667], ["O", 0.9962, 0.7638, 0.9424], ["O", 0.4537, 0.8736, 0.5654], ["O", 0.851, 0.1647, 0.6661], ["O", 0.7651, 0.3408, 0.7345], ["Al", 0.1357, 0.1577, 0.5088], ["O", 0.2741, 0.452, 0.5382]]}, "structure_after_r2scan": {"lattice_angstrom": [[11.106, 0.0, 0.0], [0.0, 11.106, 0.0], [0.0, 0.0, 31.885]], "sites_fractional": [["Si", 0.9902, 0.0095, 0.4353], ["Ge", 0.2683, 0.2491, 0.4277], ["Si", 0.0412, 0.4832, 0.4382], ["Ge", 0.1971, 0.7307, 0.4428], ["Si", 0.5271, 0.0052, 0.4366], ["Ge", 0.7159, 0.2375, 0.434], ["Si", 0.4812, 0.4729, 0.4396], ["Ge", 0.7445, 0.7034, 0.4411], ["Si", 0.1187, 0.3567, 0.3879], ["Ge", 0.3911, 0.1093, 0.3899], ["Si", 0.119, 0.8828, 0.3939], ["Ge", 0.3672, 0.631, 0.4006], ["Si", 0.6133, 0.3782, 0.3907], ["Ge", 0.8661, 0.1264, 0.3925], ["Si", 0.6233, 0.8583, 0.3952], ["Ge", 0.8944, 0.6483, 0.3891], ["Si", 0.9928, 0.2403, 0.3467], ["Ge", 0.2456, 0.9993, 0.3485], ["Si", 0.0135, 0.7666, 0.3449], ["Ge", 0.2491, 0.4993, 0.3507], ["Si", 0.5016, 0.249, 0.3469], ["Ge", 0.7433, 0.9922, 0.3498], ["Si", 0.4969, 0.7408, 0.351], ["Ge", 0.7527, 0.5023, 0.3503], ["Si", 0.1223, 0.125, 0.3048], ["Ge", 0.3778, 0.375, 0.3048], ["Si", 0.1223, 0.625, 0.3048], ["Ge", 0.3778, 0.875, 0.3048], ["Si", 0.6223, 0.125, 0.3048], ["Ge", 0.8778, 0.375, 0.3048], ["Si", 0.6223, 0.625, 0.3048], ["Ge", 0.8778, 0.875, 0.3048], ["Si", 0.0027, 0.0, 0.2612], ["Ge", 0.2472, 0.25, 0.2612], ["Si", 0.0027, 0.5, 0.2612], ["Ge", 0.2472, 0.75, 0.2612], ["Si", 0.5027, 0.0, 0.2612], ["Ge", 0.7472, 0.25, 0.2612], ["Si", 0.5027, 0.5, 0.2612], ["Ge", 0.7472, 0.75, 0.2612], ["Si", 0.1223, 0.375, 0.2177], ["Ge", 0.3778, 0.125, 0.2177], ["Si", 0.1223, 0.875, 0.2177], ["Ge", 0.3778, 0.625, 0.2177], ["Si", 0.6223, 0.375, 0.2177], ["Ge", 0.8778, 0.125, 0.2177], ["Si", 0.6223, 0.875, 0.2177], ["Ge", 0.8778, 0.625, 0.2177], ["Si", 0.0027, 0.25, 0.1742], ["Ge", 0.2472, 0.0, 0.1742], ["Si", 0.0027, 0.75, 0.1742], ["Ge", 0.2472, 0.5, 0.1742], ["Si", 0.5027, 0.25, 0.1742], ["Ge", 0.7472, 0.0, 0.1742], ["Si", 0.5027, 0.75, 0.1742], ["Ge", 0.7472, 0.5, 0.1742], ["Si", 0.1223, 0.125, 0.1306], ["Ge", 0.3778, 0.375, 0.1306], ["Si", 0.1223, 0.625, 0.1306], ["Ge", 0.3778, 0.875, 0.1306], ["Si", 0.6223, 0.125, 0.1306], ["Ge", 0.8778, 0.375, 0.1306], ["Si", 0.6223, 0.625, 0.1306], ["Ge", 0.8778, 0.875, 0.1306], ["Si", 0.0055, 0.996, 0.0843], ["Ge", 0.2456, 0.2494, 0.0905], ["Si", 0.9998, 0.5039, 0.0865], ["Ge", 0.2469, 0.7521, 0.0833], ["Si", 0.5003, 0.0006, 0.0881], ["Ge", 0.744, 0.256, 0.0869], ["Si", 0.4997, 0.5044, 0.0876], ["Ge", 0.7542, 0.7478, 0.0862], ["Si", 0.1259, 0.3743, 0.0477], ["Ge", 0.3703, 0.1247, 0.0483], ["Si", 0.1229, 0.869, 0.034], ["Ge", 0.3913, 0.6342, 0.0402], ["Si", 0.6117, 0.3788, 0.0443], ["Ge", 0.8893, 0.1446, 0.0449], ["Si", 0.6175, 0.8718, 0.0458], ["Ge", 0.8861, 0.6282, 0.0385], ["Si", 0.0389, 0.2405, 0.0013], ["Ge", 0.2431, 0.025, 0.9963], ["Si", 0.0383, 0.7082, 0.9899], ["Ge", 0.2515, 0.4989, 0.0047], ["Si", 0.4735, 0.2601, 0.0062], ["Ge", 0.7655, 0.9947, 0.0142], ["Si", 0.5359, 0.7366, 0.996], ["Ge", 0.7281, 0.5167, 0.0029], ["O", 0.8586, 0.6396, 0.6872], ["O", 0.6782, 0.038, 0.8494], ["O", 0.3737, 0.3399, 0.979], ["O", 0.7734, 0.2137, 0.9485], ["O", 0.4062, 0.4133, 0.6122], ["Si", 0.849, 0.3344, 0.9391], ["Si", 0.3144, 0.2052, 0.6802], ["O", 0.3922, 0.1038, 0.703], ["O", 0.4307, 0.6761, 0.7843], ["Al", 0.3725, 0.7305, 0.6809], ["O", 0.2718, 0.2191, 0.4839], ["O", 0.3051, 0.3163, 0.8122], ["O", 0.0181, 0.964, 0.7852], ["Si", 0.7166, 0.9559, 0.8878], ["O", 0.5, 0.2135, 0.8347], ["O", 0.7867, 0.4896, 0.5394], ["Al", 0.0623, 0.9997, 0.872], ["O", 0.4038, 0.2622, 0.5497], ["Si", 0.8907, 0.1682, 0.6147], ["O", 0.7747, 0.1384, 0.5854], ["O", 0.728, 0.8112, 0.6557], ["O", 0.0609, 0.6901, 0.7759], ["O", 0.1778, 0.2052, 0.6958], ["O", 0.1151, 0.0389, 0.537], ["O", 0.8688, 0.9057, 0.9881], ["O", 0.537, 0.2911, 0.919], ["O", 0.6916, 0.7288, 0.7341], ["Si", 0.7924, 0.7636, 0.6982], ["Si", 0.4245, 0.2631, 0.5986], ["Al", 0.9473, 0.6115, 0.8037], ["Si", 0.4892, 0.6033, 0.8235], ["O", 0.3658, 0.3761, 0.4463], ["Al", 0.8736, 0.9289, 0.7634], ["O", 0.6395, 0.6508, 0.8164], ["O", 0.1838, 0.4348, 0.7554], ["Al", 0.9742, 0.1284, 0.7927], ["Al", 0.948, 0.9148, 0.9417], ["O", 0.6827, 0.8151, 0.8818], ["O", 0.056, 0.7259, 0.648], ["O", 0.5986, 0.9647, 0.6998], ["O", 0.499, 0.304, 0.759], ["O", 0.6319, 0.0099, 0.9289], ["O", 0.9719, 0.3088, 0.7303], ["O", 0.1456, 0.4805, 0.4738], ["O", 0.5133, 0.4412, 0.4923], ["Al", 0.5299, 0.0609, 0.831], ["O", 0.2343, 0.548, 0.8334], ["O", 0.91, 0.6638, 0.8559], ["O", 0.6326, 0.635, 0.983], ["Si", 0.1568, 0.7404, 0.6125], ["O", 0.0495, 0.617, 0.4164], ["O", 0.4031, 0.5818, 0.668], ["O", 0.6738, 0.5753, 0.4629], ["Si", 0.9778, 0.6044, 0.6611], ["O", 0.336, 0.0101, 0.9482], ["O", 0.8843, 0.2691, 0.8064], ["O", 0.0856, 0.2978, 0.5249], ["Si", 0.6145, 0.9012, 0.6559], ["O", 0.5822, 0.0795, 0.543], ["Al", 0.1016, 0.837, 0.799], ["O", 0.3257, 0.4791, 0.9117], ["O", 0.4898, 0.4584, 0.8237], ["O", 0.0666, 0.8451, 0.8543], ["Al", 0.6064, 0.3763, 0.7288], ["Al", 0.3249, 0.5338, 0.5833], ["O", 0.0744, 0.1098, 0.457], ["O", 0.8185, 0.554, 0.7757], ["Al", 0.8814, 0.3869, 0.7695], ["O", 0.8563, 0.9564, 0.9009], ["Al", 0.894, 0.5682, 0.5081], ["Si", 0.6866, 0.6163, 0.7656], ["O", 0.0143, 0.5121, 0.5409], ["O", 0.1419, 0.1482, 0.9861], ["Si", 0.8386, 0.8669, 0.5073], ["Al", 0.6786, 0.4471, 0.4987], ["Al", 0.4729, 0.9959, 0.7308], ["O", 0.4998, 0.8032, 0.6445], ["O", 0.8562, 0.7192, 0.493], ["O", 0.0791, 0.9831, 0.9265], ["O", 0.4225, 0.6496, 0.8659], ["O", 0.4713, 0.9436, 0.4773], ["Al", 0.6254, 0.1789, 0.9378], ["Al", 0.1274, 0.2888, 0.7376], ["Si", 0.4274, 0.7777, 0.5992], ["Al", 0.3884, 0.3369, 0.9198], ["O", 0.4919, 0.9987, 0.7839], ["O", 0.5729, 0.4044, 0.6758], ["Al", 0.9571, 0.28, 0.8544], ["Si", 0.1281, 0.4332, 0.5218], ["O", 0.8983, 0.9339, 0.4661], ["Si", 0.6344, 0.1094, 0.5881], ["Al", 0.1639, 0.4245, 0.812], ["O", 0.0649, 0.537, 0.6933], ["Al", 0.1414, 0.5806, 0.7375], ["O", 0.6203, 0.1125, 0.447], ["O", 0.6958, 0.876, 0.5109], ["O", 0.7862, 0.4566, 0.9566], ["O", 0.8762, 0.355, 0.8912], ["O", 0.9862, 0.0569, 0.6056], ["Al", 0.8517, 0.209, 0.7151], ["Si", 0.2904, 0.584, 0.8784], ["Al", 0.7634, 0.7452, 0.8425], ["O", 0.1213, 0.1974, 0.7849], ["Si", 0.0342, 0.9664, 0.5696], ["O", 0.8608, 0.0887, 0.7529], ["Si", 0.4528, 0.3215, 0.806], ["O", 0.5541, 0.152, 0.9863], ["O", 0.1172, 0.8519, 0.5838], ["O", 0.2996, 0.2265, 0.8952], ["O", 0.1357, 0.6003, 0.9849], ["Al", 0.2089, 0.2104, 0.8373], ["O", 0.443, 0.9978, 0.8787], ["O", 0.1915, 0.6118, 0.5925], ["O", 0.9333, 0.2975, 0.5965], ["O", 0.1856, 0.667, 0.8988], ["O", 0.9301, 0.5394, 0.6198], ["O", 0.6175, 0.9913, 0.6174], ["O", 0.5612, 0.2234, 0.6085], ["O", 0.9169, 0.8998, 0.5475], ["O", 0.8211, 0.8218, 0.8005], ["Si", 0.3379, 0.7645, 0.761], ["Al", 0.3099, 0.0725, 0.896], ["Si", 0.4393, 0.4431, 0.665], ["O", 0.4832, 0.81, 0.9572], ["O", 0.4337, 0.6439, 0.5809], ["O", 0.3307, 0.192, 0.6282], ["O", 0.1088, 0.3258, 0.8535], ["O", 0.9781, 0.3157, 0.9642], ["O", 0.7319, 0.3094, 0.4822], ["Al", 0.3722, 0.3417, 0.5053], ["O", 0.3507, 0.3484, 0.6875], ["O", 0.2539, 0.8416, 0.7902], ["Al", 0.5509, 0.9375, 0.5253], ["O", 0.5965, 0.5203, 0.7495], ["O", 0.2057, 0.0564, 0.8552], ["Al", 0.0433, 0.7183, 0.887], ["O", 0.0035, 0.4671, 0.8009], ["O", 0.883, 0.861, 0.7156], ["Al", 0.9047, 0.4401, 0.5806], ["O", 0.4044, 0.8401, 0.7225], ["O", 0.9783, 0.1179, 0.8508], ["O", 0.295, 0.7835, 0.6307], ["O", 0.2631, 0.6813, 0.7255], ["Al", 0.4813, 0.9419, 0.9291], ["O", 0.913, 0.4862, 0.4616], ["O", 0.9923, 0.7524, 0.9418], ["O", 0.4568, 0.8693, 0.5631], ["O", 0.8543, 0.1704, 0.6632], ["O", 0.7546, 0.3253, 0.7359], ["Al", 0.1334, 0.1595, 0.5053], ["O", 0.2709, 0.4517, 0.5369]]}, "definitions": "The barrier for holes is the channel's valence edge less the insulator's, and that for electrons is the insulator's conduction edge less the channel's. By our own rule, the glass's valence edge passes over one filled level for every 20 anions, which in oxides usually puts it 0.2 to 0.7 eV under the highest, and with nitrogen can put it further. Its conduction edge passes over up to as many empty levels that are spread over fewer than ten atoms.", "run_times": ["r²SCAN and HSE06 on the channel's crystal in our DFT code (8 atoms): 40 s on 16 vCPUs (AMD EPYC).", "melt, quench and vibrations of the glass with PET-MAD, 6 runs (116 atoms): 2,317 to 2,415 s each on 4 vCPUs (AMD EPYC).", "r²SCAN relaxation of the glass in our DFT code, 6 runs (116 atoms): 118 to 211 s each on 16 vCPUs (AMD EPYC, Intel Xeon).", "levels of the glass in our DFT code, once with HSE06 and twice with dielectric-dependent PBE0, 6 runs (116 atoms): 167 to 314 s each on 16 vCPUs (AMD EPYC, Intel Xeon).", "melt and quench of the insulator on the channel with PET-MAD, 10 runs (239 atoms): 990 to 1,347 s each on 16 vCPUs (AMD EPYC).", "r²SCAN relaxation of the stack in our DFT code, 10 runs (239 atoms): 164 to 600 s each on 16 vCPUs (AMD EPYC, Intel Xeon)."]}